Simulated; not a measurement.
{"formula": "Ba2Zn2SbAsF2", "space_group": "P4mm", "property": "a calculation that gave no result", "of": {"calculation": "a switching path"}, "method": {"name": "a switching path, for the crystal as relaxed in r²SCAN", "program": "The DFT code for the ground state"}, "notes": ["The remaining notes are on the crystal's structure and ground state.", "With spin–orbit coupling a gap in r²SCAN is usually too narrow, so it needn't be nearer the real one than the gap without."], "caution": "The crystal's structure or ground state is in some doubt; see the notes after the results.", "structure": {"cell": {"a": 4.335, "c": 9.716}, "sites": [["Ba", "1a", 0, 0, 0], ["Ba", "1b", 0.5, 0.5, 0.3121], ["Zn", "2c", 0.5, 0, 0.6757], ["Sb", "1a", 0, 0, 0.507], ["As", "1b", 0.5, 0.5, 0.8268], ["F", "2c", 0.5, 0, 0.1579]], "relaxed_in": "r²SCAN", "starting_structure": "a calculated one from the Open Quantum Materials Database"}, "ground_state": {"method": "r²SCAN", "program": "dft", "energy_above_hull_meV_per_atom": 10, "magnetic_order": "none"}, "notes_on_the_results": {"notes": ["The polarisation would be the change from a reference, a non-polar structure halfway to the reversed crystal, and each one that DFT was given couldn't be relaxed, or changed too far as it relaxed. The search found only far references, which take a large shear, or a shift of over 1.2 Å for some atom or 0.56 Å as a root mean square. A real crystal may well not switch by so long a route. In r²SCAN the crystal's own gap is only 0.13 eV, under our limit of 0.15 eV, below which a Berry phase may not be converged.", "The remaining notes are on the crystal's structure and ground state.", "In r²SCAN, a gap as narrow as this crystal's is often half the real one, or less."]}, "run_times": {"this_calculation": ["r²SCAN relaxation, 2 runs (8 atoms): 30 s (192 k-points, 5 steps) and 36 s (100 k-points, 12 steps) on 4 vCPUs (Intel Xeon).", "r²SCAN relaxation (8 atoms, 490 k-points, 4 steps): 11 s on 16 vCPUs (Intel Xeon).", "r²SCAN single point (8 atoms, 490 k-points): 26 s on 4 vCPUs (Intel Xeon).", "Together these used 9.1 vCPU-minutes."]}}